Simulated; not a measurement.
{"formula": "TlCu(SO4)2", "space_group": "P-3", "property": "band gap", "method": {"name": "HSE06, without phonons or spin–orbit coupling, but for the values that name the coupling", "program": "dft", "known_error": "In our tests on nine magnetic oxides of copper, HSE06's gap was always wider than the measured one, by 1.4 eV on average."}, "notes": ["The least direct gap is taken within one spin.", "HSE06's band edges were sought on its k-mesh, at points where the ground state's bands lie at or near their edges, and where its own levels pointed to a narrower gap. So a place that symmetry doesn't fix is usually taken from those bands, and is only rough.", "That is with the moments along c, and is only an estimate, since a magnet's band edges may be other states in the two methods.", "Coordinates of k are in the reciprocal axes of the conventional cell.", "The remaining notes are on the crystal's structure and ground state.", "r²SCAN binds monovalent Cu in oxides too weakly against divalent Cu and the metal, by about 0.1 eV for each Cu atom in our test against measurement. So it makes Cu₂O unstable against CuO and Cu, though the real one is stable.", "r²SCAN can choose the wrong magnetic order, or give one to a crystal that really has none."], "caution": "The crystal's structure or ground state is in some doubt; see the notes after the results.", "structure": {"cell": {"a": 4.741, "c": 8.404}, "sites": [["Tl", "1a", 0, 0, 0], ["Cu", "1b", 0, 0, 0.5], ["S", "2d", "1/3", "2/3", 0.3016], ["O", "2d", "1/3", "2/3", 0.1274], ["O", "6g", 0.0514, 0.3561, 0.3581]], "relaxed_in": "r²SCAN", "starting_structure": "a calculated one, made by putting other elements into a structure from the Materials Project or the Crystallography Open Database and relaxing it with the learned potential PET-OMat"}, "values": {"band_gap_eV": 1.26, "gap_type": "indirect", "valence_top_at": "near k = (0.66, −0.32, 0.19)", "conduction_bottom_at": "L", "least_direct_gap_eV": 1.35, "least_direct_gap_at": "L", "band_gap_with_spin_orbit_eV": 1.26}, "ground_state": {"method": "r²SCAN", "program": "dft", "energy_above_hull_meV_per_atom": 44, "band_gap_eV": 0.66, "band_gap_with_spin_orbit_eV": 0.66, "magnetic_order": "ferromagnetic", "kind_of_order_is_decided_in_this_method": false}, "notes_on_the_results": {"notes": ["Both edges belong to the minority spin.", "Spin–orbit coupling doesn't change the gap in r²SCAN on this structure, and so is taken not to change HSE06's.", "The remaining notes are on the crystal's structure and ground state.", "The magnetic order is undecided, since the lowest states are too close to rank with confidence.", "The gap depends on the order: in r²SCAN and on the same k-points, another state, with opposed spins and no net moment, has a gap that is 0.08 eV wider."]}, "run_times": {"this_property": ["HSE06 single point with band energies (12 atoms, 48 k-points, bands at 4 k-points, spin-polarised): 34 s on 16 vCPUs (Intel Xeon)."]}}